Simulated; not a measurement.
{"formula": "Y2NiAl3", "space_group": "P6_3/mmc", "property": "plasma frequency and Fermi velocity", "method": {"name": "r²SCAN", "program": "The DFT code and BoltzTraP2 26.3.1", "known_error": "In our tests on 28 metals, its plasma frequencies missed the measured ones by 13% in the median and were mostly too high, most of all in the magnets Fe and FeSn, at 1.7 and 2.6 times the measured."}, "notes": ["BoltzTraP2 interpolated the bands from 1188 irreducible k-points. The sums over the Fermi surface are at 300 K, without spin–orbit coupling. The plasma frequency is Drude's, unscreened. All electrons are taken to have one mean free path λ, which isn't calculated. Correlations that make electrons heavier are left out."], "structure": {"cell": {"a": 5.509, "c": 8.573}, "sites": [["Y", "4f", "1/3", "2/3", 0.0626], ["Ni", "2a", 0, 0, 0], ["Al", "6h", 0.837, 0.674, 0.25]], "relaxed_in": "r²SCAN", "starting_structure": "a calculated one from the Alexandria database"}, "values": {"plasma_frequency_eV": 3.39, "rms_fermi_velocity_1e5_m_per_s": 3.35, "resistivity_times_mean_free_path_1e-16_ohm_m2": 15.2, "lowest_plasma_frequency_eV": 3.12, "highest_plasma_frequency_eV": 3.89, "resistivity_times_mean_free_path_along_best_axis_1e-16_ohm_m2": 11.4, "resistivity_times_mean_free_path_along_worst_axis_1e-16_ohm_m2": 18.2}, "ground_state": {"method": "r²SCAN", "program": "dft", "energy_above_hull_meV_per_atom": 57, "magnetic_order": "none"}, "notes_on_the_results": {"notes": ["The plasma frequency is 3.12 eV in the ab plane and 3.89 along c, with a root mean square of 3.39. On their own k-mesh, these sums have 0.74 states per eV and atom at the Fermi level.", "The resistivity times λ is 18.2 × 10⁻¹⁶ Ω m² in the ab plane and 11.4 along c, with a harmonic mean of 15.2."]}, "run_times": {"this_property": ["r²SCAN single point with band energies (12 atoms, 245 k-points, bands at 48 k-points): 14 s on 4 vCPUs (AMD EPYC).", "r²SCAN single point with band energies, 8 runs (12 atoms, 245 k-points): from 10 s (bands at 95 k-points) to 24 s (bands at 1,188 k-points) on 16 vCPUs (AMD EPYC), summing to 1.8 min.", "BoltzTraP2, band interpolation and Boltzmann transport, 5 runs (12 atoms, 8 bands): from 3 s (48 irreducible k-points) to 14 s (1,188 irreducible k-points) on 4 vCPUs (AMD EPYC), summing to 28 s.", "Together these used 31 vCPU-minutes."]}}